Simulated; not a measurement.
{"material": "amorphous Ho₀.₉Ge₀.₁O₁.₅₅ on monolayer WSe₂", "family": "amorphous insulators on monolayer channels", "design": {"channel": "WSe2", "host": "Ho", "guest": "Ge", "share": 0.1, "nitrogen": 0}, "what": "band alignment of amorphous Ho₀.₉Ge₀.₁O₁.₅₅ and monolayer WSe₂, as the mean of 16 stacks", "method": "A stack is periodic, with one perfect trigonal prismatic sheet of 12 formula units between the two faces of a film of the insulator. The film was melted and quenched alone by the learned potential PET-MAD, with every mass set to 25 u, and four hydrogens on each face, which extra anions balance (two H₂O in an oxide). Restraints kept it within 21 Å, the anions apart, and each hydrogen on an anion near its face. That potential, with D3's dispersion, laid the sheet on the film and set the stack's height. Then r²SCAN+rVV10 relaxed its atoms for up to about eight steps at Γ, and r²SCAN at one other k-point lined up the sheet and the film's middle by the potentials at their atoms. The insulator's edges are medians over 6 cells of the glass alone, which PET-MAD quenched and r²SCAN relaxed. They are from PBE0 with 1/ε∞ of exact exchange, in one snapshot of PET-MAD's zero-point and 300 K vibrations. The sheet is cut from the 2H crystal, as r²SCAN+rVV10 relaxes that. Its edges are the free sheet's in HSE06, each moved as spin–orbit coupling moves r²SCAN's. The code is our DFT code, but for the crystal, the spin–orbit shifts and the glass's ε∞, which are VASP's. The optical permittivity is from r²SCAN in VASP.", "check_against_measurements": {"summary": "This method failed its check, against 20 barriers for holes by photoemission on MoS₂ and WS₂ of one or more layers. A change of insulator was 1.31 eV off (root mean square), where 0.5 was allowed and predicting no change gives 1.28. The values were 1.0 eV off, and the worst, one each of TiO₂ and ZnO, 2.5 eV. Three changes of channel on silica were 0.95 eV off, against 0.57. Six conduction edges by internal photoemission were from 0.4 eV too low to 1.4 eV too high. These figures are from before hydrogen was tethered to the anions in the melt. The channel's gap, which the barrier for electrons subtracts, is unchecked, as are the density, the permittivity and the bonds.", "properties": {}}, "known_limit": "Where our DFT code holds a lanthanide's 4f shell in the core, it uses pslibrary's PAW files with an added f projector. That projector was set by agreement with VASP, so a repeat in VASP isn't wholly independent.", "caveats": ["The barriers rest on the dipoles of the film's faces, which the potential and the assumed amount of hydrogen set, and the standard errors leave that out. The potential feels no long-range field, and nothing keeps a film unpolarised. So a stack's barriers are for the film's middle, between faces whose own can differ by 2 eV. An insulator that is grown on a sheet may meet it quite differently, and its screening of the sheet's gap isn't included.", "A stack has a gap if r²SCAN gives it over 0.3 eV at its one k-point. The others are averaged in, and the mean is unsound if they are the majority.", "The learned potential treated Ho as Y. DFT has Ho with its 4f shell in the core, so the edges leave out any 4f levels.", "By our own rule, a cell is partly crystallised if its cations' strongest Bragg peak is over half a perfect crystal's. Glassy ones have 0.15 to 0.4 of it, and some lie between.", "The hybrid's gaps of these glasses can miss those of real films by about 2 eV either way. Silica's is 9.9 eV against a measured 8.9 (Afanas'ev and Stesmans, 2000).", "The quick quench leaves defects in some films, such as molecules of water, or silicon with under four anions."], "percent_of_stacks_with_a_gap": 100.0, "channel_gap_ev": 1.763, "values": {"electron_barrier_ev": 2.484, "hole_barrier_ev": 1.325, "insulator_gap_ev": 5.572, "density_g_cm3": 8.134, "optical_permittivity": 3.714}, "standard_errors_of_sampling": {"electron_barrier_ev": 0.096, "hole_barrier_ev": 0.095, "insulator_gap_ev": 0.03, "density_g_cm3": 0.055, "optical_permittivity": 0.032}, "standard_deviation_between_stacks_ev": 0.361, "with_the_glass_edges_from": {"r2scan": {"electron_barrier_ev": 1.801, "hole_barrier_ev": 0.26}, "hse06": {"electron_barrier_ev": 2.153, "hole_barrier_ev": 0.917}, "dielectric_dependent_pbe0_at_rest": {"electron_barrier_ev": 2.56, "hole_barrier_ev": 1.459}}, "partly_crystallised_but_counted_with_the_rest": {"stacks": "2 of 16", "cells_of_the_glass": "0 of 6"}, "estimate_for_four_sheets": {"how": "No such stack was calculated. Four free sheets' edges are placed by the potentials at their outermost sheet's atoms, in the monolayer's line-up. They are from a 6×6 k-mesh, which can widen the gap by about 0.1 eV.", "electron_barrier_ev": 2.6, "hole_barrier_ev": 1.382, "channel_gap_ev": 1.59}, "definitions": "The barrier for holes is the channel's valence edge less the insulator's, and that for electrons is the insulator's conduction edge less the channel's. By our own rule, the glass's valence edge passes over one filled level for every 20 anions, which in oxides usually puts it 0.2 to 0.7 eV under the highest, and with nitrogen can put it further. Its conduction edge passes over up to as many empty levels that are spread over fewer than ten atoms.", "run_times": ["r²SCAN and HSE06 on the channel in our DFT code, 2 runs (3 to 12 atoms): 24 to 45 s each on 16 vCPUs (AMD EPYC, Intel Xeon).", "melt, quench and vibrations of the glass with PET-MAD, 6 runs (102 atoms): 1,863 to 2,447 s each on 4 vCPUs (AMD EPYC).", "r²SCAN relaxation of the glass in our DFT code, 6 runs (102 atoms): 233 to 535 s each on 16 vCPUs (AMD EPYC, Intel Xeon).", "levels of the glass in our DFT code, once with HSE06 and twice with dielectric-dependent PBE0, 6 runs (102 atoms): 219 to 376 s each on 16 vCPUs (AMD EPYC).", "melt and quench of the film with PET-MAD, 16 runs (132 atoms): 800 to 4,768 s each on 4 vCPUs (AMD EPYC, Intel Xeon).", "relaxation of the sheet on the film with PET-MAD and D3, 16 runs (168 atoms): 391 to 791 s each on 4 vCPUs (AMD EPYC).", "r²SCAN+rVV10 relaxation of the stack in our DFT code, 16 runs (168 atoms): 92 to 549 s each on 16 vCPUs (AMD EPYC, Intel Xeon)."]}